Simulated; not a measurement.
{"formula": "Ag2ZnSiS4", "space_group": "Pc", "property": "dielectric response", "method": {"name": "r²SCAN perturbation theory, at 0 K", "program": "dft", "known_error": "In our tests against measurements, in r²SCAN, electronic permittivities over 5, in transition metals' compounds, were typically 16% too high (12 crystals), and static ones under 20 in those compounds were 13% off (10, mostly measured at room temperature)."}, "notes": ["The indices and the reflectance, at normal incidence, hold well below the gap and above the vibrations, and the polarisability is by Clausius and Mossotti's relation. A single permittivity is a mean over directions, and the single index and the reflectance follow from the mean electronic permittivity. The principal indices are listed lowest first, and the birefringence is their spread.", "Tensors have x along a and y in the plane of a and b, and a Born tensor is that of the atom at its site's listed position, with a row for each direction of the field. An element's sites are numbered in the structure's order.", "The listed frequencies are harmonic, at Γ and transverse, with each degenerate set given once. Stability away from Γ wasn't calculated.", "The static permittivity is for a cell that keeps its shape, so it leaves out any part from a piezoelectric strain.", "The remaining notes are on the crystal's structure and ground state.", "r²SCAN puts Cu's and Ag's filled d levels too high, so such a compound's gap is typically 0.6 to 1.1 eV too narrow, and can close."], "structure": {"cell": {"a": 6.427, "b": 6.551, "c": 10.162, "beta": 128.79}, "sites": [["Ag", "2a", 0, 0.1533, 0], ["Ag", "2a", 0.2337, 0.3202, 0.7472], ["Zn", "2a", 0.7421, 0.3143, 0.2419], ["Si", "2a", 0.4978, 0.1838, 0.4949], ["S", "2a", 0.1528, 0.1996, 0.4813], ["S", "2a", 0.4096, 0.3156, 0.2731], ["S", "2a", 0.6123, 0.1267, 0.0072], ["S", "2a", 0.8165, 0.3403, 0.7187]], "relaxed_in": "r²SCAN", "starting_structure": "a calculated one from the Materials Project"}, "values": {"static_permittivity": 8.54, "electronic_permittivity": 5.82, "ionic_permittivity": 2.73, "refractive_index": 2.41, "principal_refractive_indices": [2.378, 2.413, 2.444], "birefringence": 0.066, "reflectance_below_the_gap": 0.171, "electronic_polarisability_Å3_per_formula_unit": 24.5, "static_permittivity_tensor": [[8.61, 0, -0.08], [0, 8.51, 0], [-0.08, 0, 8.52]], "electronic_permittivity_tensor": [[5.97, 0, 0.01], [0, 5.65, 0], [0.01, 0, 5.82]], "born_charges_e": [{"site": "Ag1", "mean": 1.04, "tensor": [[1.05, -0.04, -0.04], [-0.03, 0.88, -0.04], [0.03, -0.07, 1.18]]}, {"site": "Ag2", "mean": 1.0, "tensor": [[1.03, 0, 0.02], [0.04, 1.02, -0.02], [0, -0.05, 0.94]]}, {"site": "Zn", "mean": 2.16, "tensor": [[2.23, -0.07, 0.13], [0.01, 2.23, 0.14], [-0.12, -0.08, 2.01]]}, {"site": "Si", "mean": 2.97, "tensor": [[3.13, -0.04, -0.01], [-0.06, 2.79, 0.1], [0.06, -0.03, 3.0]]}, {"site": "S1", "mean": -1.82, "tensor": [[-2.83, 0.15, -0.4], [0.12, -1.16, 0.12], [-0.37, 0.2, -1.46]]}, {"site": "S2", "mean": -1.81, "tensor": [[-1.97, -0.18, 0.57], [-0.2, -1.32, 0.41], [0.61, 0.5, -2.14]]}, {"site": "S3", "mean": -1.76, "tensor": [[-1.35, -0.29, 0.05], [-0.29, -2.49, -0.33], [0.1, -0.31, -1.43]]}, {"site": "S4", "mean": -1.79, "tensor": [[-1.3, -0.04, -0.32], [-0.02, -1.94, -0.56], [-0.29, -0.69, -2.12]]}], "infrared_active_frequencies_cm-1": [34, 35, 40, 44, 50, 53, 63, 64, 64, 81, 92, 96, 103, 104, 122, 158, 160, 164, 182, 189, 194, 202, 210, 221, 227, 239, 242, 251, 256, 267, 270, 303, 306, 307, 310, 318, 325, 395, 398, 484, 493, 501, 502, 512, 516], "permittivity_that_each_adds": [0.02, 0.04, 0.01, 0.0, 0.03, 0.0, 0.0, 0.01, 0.0, 0.01, 0.01, 0.07, 0.0, 0.0, 0.0, 0.38, 0.03, 0.49, 0.36, 0.05, 0.01, 0.0, 0.04, 0.0, 0.03, 0.0, 0.0, 0.02, 0.02, 0.03, 0.01, 0.03, 0.03, 0.01, 0.12, 0.1, 0.03, 0.0, 0.0, 0.11, 0.16, 0.18, 0.24, 0.01, 0.02], "other_optical_frequencies_cm-1": [], "highest_polar_longitudinal_frequency_cm-1": 534}, "ground_state": {"method": "r²SCAN", "program": "dft", "energy_above_hull_meV_per_atom": 0, "magnetic_order": "none"}, "notes_on_the_results": {"notes": ["Of the 2.73 that the ions add to the mean permittivity, 0.49 comes from the vibration at 164 cm⁻¹ (kinetic energy 55% S and 28% Zn), 0.38 from that at 158 cm⁻¹ (48% S, 25% Zn, 16% Si and 11% Ag) and 0.36 from that at 182 cm⁻¹ (43% S, 28% Zn, 16% Si and 12% Ag). The polar vibrations' mean frequency, weighted by what each adds and taken over inverse squares, is 179 cm⁻¹. That leaves out those under 50 cm⁻¹, which together add only 0.08.", "The lowest optical vibration's kinetic energy is 85% Ag and 12% S, and the highest one's 62% Si and 38% S."]}, "run_times": {"this_property": ["r²SCAN DFPT Γ-point phonons, permittivity and Born charges with their ground state (16 atoms, 48 k-points, 384-point k-mesh for the field's response in a reduced basis): 14 min on 16 vCPUs (AMD EPYC)."]}}